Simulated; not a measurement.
{"formula": "Mg2ZnIn8", "space_group": "P4/mmm", "property": "orbital make-up of the electronic states", "method": {"name": "r²SCAN, with Löwdin's projections of the states", "program": "our DFT code", "known_error": "In our tests on 61 crystals, our DFT code and VASP agreed within 0.05 eV on a centre and 1 point on a share nine times in ten, but another choice of orbitals often changes a share by 10 to 60% of itself, and typically moves a centre by 0.1 eV, or by 0.3 for an early metal's d and 0.7 for a metal's p."}, "notes": ["Our DFT code projects the states on free atoms' orbitals, made orthogonal by Löwdin's method, and our own script averages over energy, so counts and shares are approximate.", "A shell's centre is the mean energy of the middle 80% of its filled states, over all its element's atoms, and its marks are the means around their 10% and 90% points. Its count includes its share of the bonds, so a formally empty shell has one too.", "In our tests against measurement (in arXiv:1505.05245 and arXiv:2007.11150), r²SCAN put the d states of Zn and Cd 1.6 to 3.2 eV too high.", "Energies are from the Fermi level, and states are counted down to −17 eV. A shell may have gaps between its marks, so its centre is a mean and needn't be a level. Weight in a distant band can pull a mark far out, and the centre too.", "Densities of states are of both spins, and are converged to about 5%, except beside narrow peaks and in dips. Those at the Fermi level are averaged over about 0.1 eV, so beside a steep edge they take in its tail.", "The rest of the states lies in shells that aren't named, such as most elements' outer s, or in no orbital, as between the atoms. Most metals' empty p shells aren't projected on, so their neighbours' counts and shares take in part of that weight.", "These states are calculated without spin–orbit coupling, which would split In 5p."], "values": {"filled_shells": {"Zn 3d": {"electrons_per_atom": 10.0, "centre_eV": -7.78, "lower_mark_eV": -7.9, "upper_mark_eV": -7.6}, "In 5s": {"electrons_per_atom": 1.3, "centre_eV": -5.02, "lower_mark_eV": -8.6, "upper_mark_eV": -1.1}, "In 5p": {"electrons_per_atom": 2.1, "centre_eV": -3.43, "lower_mark_eV": -7.6, "upper_mark_eV": -0.6}}, "states_at_the_fermi_level_per_eV_per_atom": 0.39, "mean_states_per_eV_per_atom_in_ranges_from_the_fermi_level": {"−1.5 to 0 eV": 0.39, "−0.3 to 0 eV": 0.41, "0 to 0.3 eV": 0.37, "0 to 1.5 eV": 0.42}, "shares_at_the_fermi_level_percent": {"In 5p": 61, "In 5s": 24, "the rest": 15}, "states_at_the_fermi_level_per_eV_per_atom_of_its_element": {"Zn 3d": 0.011, "In 5s": 0.13, "In 5p": 0.33}}, "structure": {"cell": {"a": 4.56, "c": 12.791}, "sites": [["Mg", "2g", 0, 0, 0.3241], ["Zn", "1a", 0, 0, 0], ["In", "2e", 0, 0.5, 0.5], ["In", "2h", 0.5, 0.5, 0.3142], ["In", "4i", 0, 0.5, 0.1371]], "relaxed_in": "r²SCAN", "starting_structure": "a calculated one from the Alexandria database"}, "ground_state": {"method": "r²SCAN", "program": "our DFT code", "energy_above_hull_meV_per_atom": 44, "magnetic_order": "none"}, "notes_on_the_results": {"notes": ["Within 1.5 eV of the Fermi level the density of states, per eV and atom and averaged over about 0.1 eV, is highest (0.48) at +1.10 eV. Within 1.5 eV of the Fermi level it is lowest (0.37) at +0.20 eV."]}, "run_times": {"this_property": ["Our DFT code, r²SCAN single point with density of states (11 atoms, 192 k-points, 1,350-point k-mesh for the density of states): 20 s on 16 vCPUs (AMD EPYC)."]}}